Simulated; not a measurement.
{"title": "Co-reactant's ligand exchange, on hydroxylated β-Ga₂O₃(010), with 5.8 terminal OH and 5.8 bridging OH per nm²: first GaCl₃ monomer binds at O–H and loses Cl as HCl; and in this step H₂O replaces the grafted group's Cl with OH, releasing HCl", "sort": "co-reactant's ligand exchange", "process": "Steps of this sort occur in a co-reactant's half-cycle of atomic layer deposition. These molecules and this surface are one of many combinations that were calculated for comparison, and need not be a working process.", "equation": "O–GaCl₂* + H₂O → O–GaCl(OH)* + HCl", "notation": "A star marks what is bound to the surface. The atoms before a grafted atom count the surface's hydrogens that its ligands have taken, and it may be bonded to more.", "surface": "hydroxylated β-Ga₂O₃(010), with 5.8 terminal OH and 5.8 bridging OH per nm², carrying the product of O–H* + GaCl₃ → O–GaCl₂* + HCl. Its Ga atom is bonded to one O and two OH of the face's own", "molecules": ["GaCl₃, gallium trichloride", "H₂O, water", "HCl, hydrogen chloride"], "series": [{"series": "on several surfaces: first GaCl₃ monomer binds at X–H and loses Cl as HCl; and in this step H₂O replaces the grafted group's Cl with OH, releasing HCl", "what_changes": "the surface", "here": "hydroxylated β-Ga₂O₃(010), with 5.8 terminal OH and 5.8 bridging OH per nm²"}, {"series": "on hydroxylated β-Ga₂O₃(010), with 5.8 terminal OH and 5.8 bridging OH per nm²: first GaL₃ binds at O–H and loses L as HL; and in this step H₂O replaces the grafted group's L with OH, releasing HL", "what_changes": "the ligand L", "here": "Cl"}], "method": {"slab": "The slab was cut from the bulk crystal, with 6 planes, of which the lowest 2 are held. Water was split on it, at places that were sought with the learned potential PET-MAD and ranked in r²SCAN+rVV10. Its back has the same ending, which is held too. The cell has r²SCAN+rVV10's own lattice constants. For this record DFT relaxed all but the 64 held atoms of the slab's 170 (Ga₄₉H₃₁O₈₈Cl₂), in a periodic cell of 11.59 by 12.21 Å at 104° (1.37 nm²) that is 27.5 Å high.", "dft": "Plane-wave PAW DFT in our DFT code, with a cutoff of 540 eV (around which the plane waves fade out), the Γ point alone, Gaussian smearing of 0.01 eV and a dipole correction. Each gas is one molecule in a box, at the same cutoff. Structures were converged on r²SCAN+rVV10's own forces, to 0.03 eV/Å unless a doubt says otherwise, by our optimiser, in which a learned potential only chooses the next point. Each energy is then a single point with a search for lower electronic states, magnetic ones included. The values in HSE06-D3(BJ), rev-vdW-DF2, RPBE and ωB97M-V are such single points on r²SCAN+rVV10's structures, and not those methods' own minima or saddles. RPBE has no dispersion term, so can put a state that dispersion binds, as it does a large adsorbed molecule, far too high.", "search": "Paths were searched with the potential PET-MAD (PET-MAD-S 1.6, learned from r²SCAN without spin), with D3(BJ) added. From 7 choices of reacting atoms it relaxed 286 poses with the bonds half made, tried to climb from 34 of them to saddles, and drove the bonds from 30 other starts, and found 23 paths, repeats included. The choices were of these sorts: at the grafted Ga, with the molecule's hydrogen going straight to the Cl; at the grafted Ga, with the molecule's proton passed on by an OH bonded to two Ga; at the grafted Ga, with the molecule's proton passed on by an OH bonded to one Ga. A second learned potential made 143 further searches for saddles and relaxed 200 poses of the adsorbed gas. 7 of the lowest paths were then tried in DFT. The record gives one that runs downhill from the gas if there is one, and otherwise the lowest, preferring those without side reactions. Each saddle has a negative curvature in DFT, and was followed down on both sides. A lower path, or another reaction altogether, may exist. Any barrier between the gas and the path's start wasn't searched for in DFT.", "zero_point_terms": "They are harmonic, from the vibrations of 19 atoms at and around the reacting bonds, with all the others held. Each is for r²SCAN+rVV10's own states, and needn't suit a method whose value is between others.", "warnings": "The optimiser's points go through the program's interface for dynamics, which can warn of a trajectory's energy whenever the search jumps to an unrelated structure. A real change of electronic state at a given structure shows against its single point, and is then listed as a doubt."}, "known_errors": ["This sort of step missed our check against measurements. Against 4 measured apparent activation energies, of silanes with silica's OH and of water with Al–CH₃, with zero-point terms added, r²SCAN+rVV10 was off by 0.27 eV on average (31% of their mean size), and too low in 2. On the same structures the error was 0.26 eV (30%) in HSE06-D3(BJ), 0.28 eV (33%) in rev-vdW-DF2, 0.48 eV (56%) in RPBE. Of 5 differences over 0.3 eV between those cases, r²SCAN+rVV10 had the right sign in 3, and was off by 0.45 eV (55%) on average. One reference was measured in supercritical CO₂, and one is our slope through two measured rates. No barrier of a metal precursor, or on a nitride, was checked. As a rough test of energies, one molecule's ligand exchanges in r²SCAN+rVV10 released this share of a whole cycle's measured heat, which includes the film's condensation: 72% for Al₂O₃.", "In 97 random steps of this kind, searched with one potential, a second search with twice the tries found a path more than 0.1 eV lower, or one with no barrier, in 16, where barriers averaged 0.9 eV. Three slower ones hadn't ended, and neither search can find a mechanism that wasn't among its routes.", "On our structures, mostly of non-metals, VASP's single points repeated 133 of r²SCAN+rVV10's barriers to 0.008 eV on average (1% of their mean size), and 159 reaction energies to 0.012 eV (1%). A finer k-mesh moved such values by under 0.01 eV on average (under 1%), and by 0.17 eV at most.", "Energies are electronic ones, extrapolated to no smearing, with no zero-point, thermal or entropy terms and no spin–orbit coupling. They hold for this slab and coverage, and the slab's size wasn't varied for this case."], "doubts": ["Some of these results are doubtful; see the notes after them."], "reacting_bonds": {"site_and_mechanism": "at the grafted Ga, with the molecule's hydrogen going straight to the Cl", "bonds_to_form": ["H172–Cl170", "Ga168–O171"], "bonds_to_break": ["O171–H172"], "bonds_free_to_break_or_stay": ["Ga126–Cl170", "Ga168–Cl170"]}, "outcome": "Three saddles were found on the path.", "values": [{"quantity": "barrier"}, {"quantity": "saddle's energy from the gas"}, {"quantity": "reverse barrier"}, {"quantity": "adsorption energy", "definition": "The energy of the adsorbed complex less that of the reactants apart. It's negative where the gas binds, before it reacts. Only places near the reacting sites were searched.", "eV": {"r²SCAN+rVV10": -0.95, "HSE06-D3(BJ)": -0.79, "rev-vdW-DF2": -0.75, "RPBE": -0.19, "ωB97M-V": -0.93}, "agreement": "The slab's 4 methods with dispersion agree on the sign, and span 0.20 eV, or 21% of r²SCAN+rVV10's value. RPBE, without dispersion, has the same sign as r²SCAN+rVV10.", "zero_point_term_to_add_eV": {"r²SCAN+rVV10": 0.13}}, {"quantity": "reaction energy", "definition": "The energy of the products apart less that of the reactants apart. It's negative where the step releases energy. The surface after was relaxed from this path's end, and may not be in its lowest form.", "eV": {"r²SCAN+rVV10": 0.2, "HSE06-D3(BJ)": 0.32, "rev-vdW-DF2": 0.22, "RPBE": 0.21, "ωB97M-V": 0.2}, "agreement": "The slab's 4 methods with dispersion agree on the sign, and span 0.12 eV, or 60% of r²SCAN+rVV10's value. RPBE, without dispersion, has the same sign as r²SCAN+rVV10.", "zero_point_term_to_add_eV": {"r²SCAN+rVV10": -0.05}}, {"quantity": "reaction energy before anything leaves", "definition": "The energy of the path's end less that of the reactants apart.", "eV": {"r²SCAN+rVV10": -0.23, "HSE06-D3(BJ)": -0.1, "rev-vdW-DF2": -0.18, "RPBE": 0.07, "ωB97M-V": -0.15}, "agreement": "The slab's 4 methods with dispersion agree on the sign, and span 0.13 eV, or 57% of r²SCAN+rVV10's value. RPBE, without dispersion, has the opposite sign to r²SCAN+rVV10.", "zero_point_term_to_add_eV": {"r²SCAN+rVV10": 0.01}}, {"quantity": "desorption energy of what leaves", "definition": "The energy of the products apart less that of the path's end. It includes the surface's relaxation afterwards, and no barrier to it was searched for.", "eV": {"r²SCAN+rVV10": 0.42, "HSE06-D3(BJ)": 0.42, "rev-vdW-DF2": 0.4, "RPBE": 0.14, "ωB97M-V": 0.35}, "agreement": "The slab's 4 methods with dispersion agree on the sign, and span 0.07 eV, or 17% of r²SCAN+rVV10's value. RPBE, without dispersion, has the same sign as r²SCAN+rVV10.", "zero_point_term_to_add_eV": {"r²SCAN+rVV10": -0.05}}], "notes": ["Where two minima follow each other on the path, the saddle between them wasn't located. They can differ in conformation or in bonding.", "A separate search over sites and conformers found no product of this equation alone that lies more than 0.05 eV below this path's."], "states": {"about": "All of these are r²SCAN+rVV10's, unless a key names another method. An atom's number is its place in the cell, and a bonded neighbour is any atom within about 1.3 times the sum of the covalent radii, which at a saddle can be a mere contact. Energies count from the surface before the step, with any arriving gas far away. An imaginary wavenumber is from DFT's curvature along a direction that the optimiser's model gave, so its size is a lower limit. Stiff vibrations are the harmonic ones above 1300 cm⁻¹, of the atoms around the reacting bonds alone. A slab's gap and edges are those of the whole thin slab at its k-points, surface states and underside included, so they aren't the material's own. Where a molecule has no bound empty level, its LUMO is a state of its box. The dipole is the whole cell's, and is positive where its positive end is on top.", "in_order": [{"state": "the surface before the step", "is": "a minimum", "lengths_Å": {"Ga126–Cl170": 2.61, "Ga168–Cl170": 2.3}, "stiff_vibrations_per_cm": [3052, 3777, 3825, 3832], "bonded_neighbours_Å": {"Ga126": "O131 1.90, O153 1.92, O106 1.93, O138 1.96, O114 2.08, Cl170 2.61", "Ga168": "O135 1.90, O152 1.97, O154 1.97, Cl169 2.21, Cl170 2.30", "Cl170": "Ga168 2.30, Ga126 2.61"}, "bader_charges_e": {"Ga126": 2.0, "Ga168": 1.9, "Cl170": -0.64}, "gap_eV": {"r²SCAN+rVV10": 3.47, "HSE06-D3(BJ)": 4.64}, "band_edges_from_the_vacuum_eV": {"r²SCAN+rVV10": {"highest_filled": -7.54, "lowest_empty": -4.06}, "HSE06-D3(BJ)": {"highest_filled": -8.35, "lowest_empty": -3.71}}, "dipole_e_Å": -0.52}, {"state": "the arriving gas", "is": "a molecule of H₂O", "lengths_Å": {"O171–H172": 0.96}, "stiff_vibrations_per_cm": [1642, 3811, 3913], "bonded_neighbours_Å": {"O171": "H172 0.96, H173 0.96", "H172": "O171 0.96"}, "bader_charges_e": {"O171": -1.13, "H172": 0.57}, "homo_lumo_gap_eV": {"r²SCAN+rVV10": 7.22, "HSE06-D3(BJ)": 7.97}}, {"state": "the adsorbed complex", "is": "a minimum off the path, the lowest that was found with the gas whole, which may lie at another site", "energy_eV": -0.95, "lengths_Å": {"O171–H172": 0.97, "O171–Ga125": 2.22, "H173–O153": 1.89}, "stiff_vibrations_per_cm": [1636, 3087, 3368, 3770, 3772, 3799, 3821], "bonded_neighbours_Å": {"Ga125": "O132 1.89, O105 1.91, O152 1.92, O137 1.99, O113 2.03, O171 2.22", "O153": "H167 0.96, Ga126 1.92", "O171": "H172 0.97, H173 0.99, Ga125 2.22", "H172": "O171 0.97", "H173": "O171 0.99"}, "bader_charges_e": {"Ga125": 2.04, "O153": -1.26, "O171": -1.23, "H172": 0.6, "H173": 0.65, "sum over the atoms from the gas": 0.02}, "gap_eV": {"r²SCAN+rVV10": 3.49, "HSE06-D3(BJ)": 4.72}, "dipole_e_Å": -0.36, "other_bonds_since_the_reactants": "Ga125–O171 formed"}, {"state": "the path's start", "is": "a minimum", "energy_eV": -0.56, "lengths_Å": {"H172–Cl170": 2.99, "Ga168–O171": 4.96, "O171–H172": 0.96, "Ga126–Cl170": 2.63, "Ga168–Cl170": 2.29}}, {"state": "saddle 1", "is": "a saddle", "energy_eV": -0.28, "lengths_Å": {"H172–Cl170": 2.58, "Ga168–O171": 4.11, "O171–H172": 0.96, "Ga126–Cl170": 2.56, "Ga168–Cl170": 2.34}, "angles_deg": {"O171–H172–Cl170": 150, "Ga126–Cl170–H172": 105, "Ga168–Cl170–H172": 87, "H172–O171–Ga168": 37, "Cl170–Ga168–O171": 57}, "imaginary_wavenumber_per_cm": 59, "stiff_vibrations_per_cm": [1631, 3173, 3711, 3785, 3813, 3834, 3842], "bonded_neighbours_Å": {"Ga126": "O131 1.90, O153 1.92, O106 1.93, O138 1.96, O114 2.08, Cl170 2.56", "Ga168": "O135 1.90, O152 1.95, O154 1.96, Cl169 2.20, Cl170 2.34", "Cl170": "Ga168 2.34, Ga126 2.56", "O171": "H172 0.96, H173 0.97", "H172": "O171 0.96"}, "bader_charges_e": {"Ga126": 2.0, "Ga168": 1.9, "Cl170": -0.65, "O171": -1.18, "H172": 0.57}, "gap_eV": {"r²SCAN+rVV10": 3.24, "HSE06-D3(BJ)": 4.53}, "dipole_e_Å": -0.81}, {"state": "intermediate 1", "is": "a minimum", "energy_eV": -0.6, "lengths_Å": {"H172–Cl170": 3.01, "Ga168–O171": 2.16, "O171–H172": 0.97, "Ga126–Cl170": 2.47, "Ga168–Cl170": 2.61}}, {"state": "saddle 2", "is": "a saddle", "energy_eV": 0.32, "lengths_Å": {"H172–Cl170": 1.85, "Ga168–O171": 2.04, "O171–H172": 1.03, "Ga126–Cl170": 4.82, "Ga168–Cl170": 3.76}, "angles_deg": {"O171–H172–Cl170": 159, "Ga126–Cl170–H172": 38, "Ga168–Cl170–H172": 36, "H172–O171–Ga168": 105, "Cl170–Ga168–O171": 48}, "imaginary_wavenumber_per_cm": 59, "stiff_vibrations_per_cm": [1562, 2606, 3030, 3326, 3714, 3808, 3820], "bonded_neighbours_Å": {"Ga126": "O106 1.85, O131 1.88, O153 1.88, O138 1.95, O114 2.08", "Ga168": "O152 1.92, O154 1.93, O135 1.95, O171 2.04, Cl169 2.17", "Cl170": "none", "O171": "H173 0.97, H172 1.03, Ga168 2.04", "H172": "O171 1.03"}, "bader_charges_e": {"Ga126": 1.99, "Ga168": 1.95, "Cl170": -0.71, "O171": -1.19, "H172": 0.62}, "gap_eV": {"r²SCAN+rVV10": 2.88, "HSE06-D3(BJ)": 3.88}, "dipole_e_Å": -0.9}, {"state": "intermediate 2", "is": "a minimum", "energy_eV": 0.11, "lengths_Å": {"H172–Cl170": 1.95, "Ga168–O171": 2.34, "O171–H172": 1.02, "Ga126–Cl170": 4.67, "Ga168–Cl170": 3.72}, "other_bonds_since_the_reactants": "Ga126–O171 formed"}, {"state": "saddle 3", "is": "a saddle", "energy_eV": 0.15, "lengths_Å": {"H172–Cl170": 1.53, "Ga168–O171": 2.09, "O171–H172": 1.26, "Ga126–Cl170": 4.6, "Ga168–Cl170": 3.51}, "angles_deg": {"O171–H172–Cl170": 159, "Ga126–Cl170–H172": 13, "Ga168–Cl170–H172": 42, "H172–O171–Ga168": 97, "Cl170–Ga168–O171": 52}, "imaginary_wavenumber_per_cm": 348, "stiff_vibrations_per_cm": [1492, 3056, 3302, 3437, 3809, 3824], "bonded_neighbours_Å": {"Ga126": "O153 1.90, O131 1.92, O106 1.97, O138 1.97, O114 2.11, O171 2.13", "Ga168": "O135 1.85, O152 1.93, O154 2.04, O171 2.09, Cl169 2.16", "Cl170": "H172 1.53", "O171": "H173 0.99, H172 1.26, Ga168 2.09, Ga126 2.13", "H172": "O171 1.26, Cl170 1.53"}, "bader_charges_e": {"Ga126": 2.04, "Ga168": 1.93, "Cl170": -0.62, "O171": -1.24, "H172": 0.52}, "gap_eV": {"r²SCAN+rVV10": 3.03, "HSE06-D3(BJ)": 4.04}, "dipole_e_Å": -0.7}, {"state": "intermediate 3", "is": "a minimum", "energy_eV": -0.21, "lengths_Å": {"H172–Cl170": 1.33, "Ga168–O171": 1.92, "O171–H172": 3.2, "Ga126–Cl170": 5.29, "Ga168–Cl170": 3.83}, "other_bonds_since_the_reactants": "Ga126–O171 formed"}, {"state": "the path's end", "is": "a minimum", "energy_eV": -0.23, "lengths_Å": {"H172–Cl170": 1.32, "Ga168–O171": 1.92, "O171–H172": 2.95, "Ga126–Cl170": 4.27, "Ga168–Cl170": 4.32}, "stiff_vibrations_per_cm": [2466, 3100, 3671, 3787, 3804, 3843], "bonded_neighbours_Å": {"Ga126": "O153 1.92, O131 1.92, O106 1.97, O138 1.99, O171 2.05, O114 2.08", "Ga168": "O135 1.87, O171 1.92, O152 1.95, O154 1.97, Cl169 2.26", "Cl170": "H172 1.32", "O171": "H173 0.97, Ga168 1.92, Ga126 2.05", "H172": "Cl170 1.32"}, "bader_charges_e": {"Ga126": 2.05, "Ga168": 1.98, "Cl170": -0.39, "O171": -1.27, "H172": 0.36}, "gap_eV": {"r²SCAN+rVV10": 3.46, "HSE06-D3(BJ)": 4.69}, "dipole_e_Å": -0.29, "other_bonds_since_the_reactants": "Ga126–O171 formed"}, {"state": "the surface after the step", "is": "a minimum", "lengths_Å": {"Ga168–O171": 1.94}, "stiff_vibrations_per_cm": [3079, 3776, 3800, 3838, 3844], "bonded_neighbours_Å": {"Ga126": "O131 1.92, O153 1.93, O106 1.98, O138 1.98, O171 2.04, O114 2.08", "Ga168": "O135 1.88, O171 1.94, O152 1.96, O154 1.98, Cl169 2.21", "O171": "H173 0.97, Ga168 1.94, Ga126 2.04"}, "bader_charges_e": {"Ga126": 2.05, "Ga168": 1.97, "O171": -1.26}, "gap_eV": {"r²SCAN+rVV10": 3.47, "HSE06-D3(BJ)": 4.69}, "band_edges_from_the_vacuum_eV": {"r²SCAN+rVV10": {"highest_filled": -7.22, "lowest_empty": -3.75}, "HSE06-D3(BJ)": {"highest_filled": -8.08, "lowest_empty": -3.39}}, "dipole_e_Å": -0.27, "other_bonds_since_the_reactants": "Ga126–O171 formed"}, {"state": "the leaving gas", "is": "a molecule of HCl", "lengths_Å": {"H172–Cl170": 1.28}, "stiff_vibrations_per_cm": [2972], "bonded_neighbours_Å": {"Cl170": "H172 1.28", "H172": "Cl170 1.28"}, "bader_charges_e": {"Cl170": -0.29, "H172": 0.29}, "homo_lumo_gap_eV": {"r²SCAN+rVV10": 7.77, "HSE06-D3(BJ)": 8.29}}]}, "structures": {"about": "Positions in Å of the reacting groups and the atoms that hold them, with the vacuum along +z. The slab is periodic in its plane, so two bonded atoms may be printed a cell apart. The minima and saddles are r²SCAN+rVV10's.", "the path's start": "O106 10.02 4.06 14.06; O114 7.43 3.92 14.17; Ga126 8.91 4.02 15.64; O131 8.59 2.15 15.61; O135 5.67 5.88 15.62; O138 8.62 5.96 15.66; O152 4.20 4.10 17.07; O153 10.43 4.11 16.78; O154 5.77 7.47 17.37; Ga168 5.50 5.51 17.47; Cl169 4.78 5.65 19.55; Cl170 7.32 4.15 17.72; O171 10.20 5.56 19.04; H172 9.32 5.57 19.43; H173 10.25 6.38 18.51", "saddle 1": "O106 10.01 4.05 14.08; O114 7.42 3.92 14.16; Ga126 8.88 4.02 15.64; O131 8.59 2.14 15.60; O135 5.71 5.89 15.63; O138 8.63 5.97 15.66; O152 4.16 4.14 17.08; O153 10.39 4.10 16.82; O154 5.46 7.48 17.36; Ga168 5.47 5.53 17.48; Cl169 4.99 5.54 19.63; Cl170 7.31 4.09 17.66; O171 8.95 6.58 19.40; H172 8.35 5.84 19.24; H173 9.52 6.62 18.62", "saddle 2": "O106 10.07 4.03 14.00; O114 7.41 3.93 14.21; Ga126 9.02 3.99 15.53; O131 8.57 2.17 15.65; O135 5.73 5.96 15.67; O138 8.63 5.90 15.66; O152 4.03 4.24 17.18; O153 10.33 4.09 16.88; O154 4.87 7.59 17.22; Ga168 5.20 5.71 17.54; Cl169 5.08 5.90 19.70; Cl170 5.84 2.18 18.66; O171 6.91 4.60 17.63; H172 6.67 3.77 18.18; H173 6.88 4.27 16.72", "saddle 3": "O106 9.99 4.06 14.12; O114 7.41 3.88 14.14; Ga126 8.82 4.02 15.70; O131 8.61 2.12 15.56; O135 5.86 5.97 15.50; O138 8.63 5.98 15.72; O152 4.30 4.31 17.18; O153 10.30 4.07 16.89; O154 4.97 7.42 17.22; Ga168 5.77 5.54 17.30; Cl169 6.82 6.06 19.12; Cl170 6.04 2.51 19.04; O171 7.11 3.97 16.97; H172 6.85 3.32 18.02; H173 6.59 3.33 16.43", "the path's end": "O106 9.99 4.07 14.11; O114 7.42 3.90 14.13; Ga126 8.80 4.04 15.68; O131 8.59 2.13 15.60; O135 5.73 5.86 15.53; O138 8.62 6.02 15.69; O152 4.29 4.18 17.09; O153 10.32 4.10 16.85; O154 5.75 7.32 17.37; Ga168 5.84 5.35 17.32; Cl169 5.82 5.21 19.58; Cl170 8.67 3.34 19.90; O171 7.27 4.11 17.04; H172 7.63 4.14 19.98; H173 7.57 3.68 17.86"}, "notes_on_the_results": {"doubts": ["At saddle 2 none of the step's own bonds is clearly forming or breaking: each is either well beyond a bond's length or little changed by the unstable mode, in which H173 moves most. So it's either a very loose saddle or that of another motion on the way, such as a group's turning. Values that rest on it are this path's, and a better path may lie lower.", "In the adsorbed complex, from which the barrier counts, the gas is bonded to Ga125 and not to the reacting site. It binds there by 0.95 eV in r²SCAN+rVV10, so much of that value may be its release, and not the reaction's own barrier."]}, "run_times": ["search for the lowest product with the learned potential PET-MAD and D3(BJ), 2 runs (172 to 173 atoms): 715 to 787 s each on 16 vCPUs (AMD EPYC).", "first guesses at the step's saddles with the learned potential PET-MAD and D3(BJ), 3 runs (172 to 173 atoms): 439 to 667 s each on 16 vCPUs (AMD EPYC, Intel Xeon).", "relaxations with a learned potential, and not DFT, 4 runs (170 to 173 atoms): 32 to 50 s each on one shared H100.", "checks of the proposed structures with the learned potential PET-MAD and D3(BJ), 4 runs (172 to 173 atoms): 39 to 432 s each on 8 vCPUs (AMD EPYC, Intel Xeon).", "r²SCAN+rVV10 relaxation in our DFT code, with the learned potential PET-MAD choosing the steps, 19 runs (168 to 173 atoms): 39 to 208 s each on 16 vCPUs (AMD EPYC, Intel Xeon).", "r²SCAN+rVV10 single point in our DFT code, with a search for lower electronic states, 27 runs (168 to 173 atoms): 55 to 235 s each on 16 vCPUs (AMD EPYC, AMD EPYC 9755, Intel Xeon, Intel Xeon 6975P-C).", "r²SCAN+rVV10 relaxation of a molecule in our DFT code, with the learned potential PET-MAD choosing the steps, 4 runs (2 to 4 atoms): 12 to 26 s each on 8 vCPUs (AMD EPYC, Intel Xeon).", "r²SCAN+rVV10 single point of a molecule in our DFT code, with a search for lower electronic states, 4 runs (2 to 4 atoms): 14 to 29 s each on 8 vCPUs (AMD EPYC, Intel Xeon).", "search for the step's paths with the learned potential PET-MAD and D3(BJ), 2 runs (173 atoms): 11,131 to 12,191 s each on 16 vCPUs (AMD EPYC).", "searches for saddles and their ends with a learned potential, and not DFT, 6 runs (173 atoms): 13 to 713 s each on one shared H100.", "turning groups about their bonds, with no energies, 2 runs: 4 s each on 4 vCPUs (AMD EPYC).", "r²SCAN+rVV10 search for saddles and their ends in our DFT code, with the learned potential PET-MAD choosing the steps, 2 runs (173 atoms): 19,145 to 19,337 s each on 16 vCPUs (Intel Xeon).", "rev-vdW-DF2 single point of a molecule in our DFT code, with a search for lower electronic states, 3 runs (2 to 3 atoms): 11 to 15 s each on 8 vCPUs (AMD EPYC).", "RPBE single point of a molecule in our DFT code, with a search for lower electronic states, 3 runs (2 to 3 atoms): 5 to 10 s each on 8 vCPUs (AMD EPYC).", "HSE06-D3(BJ) single point of a molecule in our DFT code, with a search for lower electronic states, 3 runs (2 to 3 atoms): 10 to 13 s each on 8 vCPUs (AMD EPYC).", "ωB97M-V single point of a molecule in our DFT code, with a search for lower electronic states, 3 runs (2 to 3 atoms): 32 to 47 s each on 8 vCPUs (AMD EPYC, Intel Xeon).", "rev-vdW-DF2 single point in our DFT code, with a search for lower electronic states, 3 runs (170 to 173 atoms): 47 to 90 s each on 16 vCPUs (AMD EPYC, AMD EPYC 9755, Intel Xeon).", "RPBE single point in our DFT code, with a search for lower electronic states, 3 runs (170 to 173 atoms): 32 to 112 s each on 16 vCPUs (AMD EPYC, Intel Xeon).", "HSE06-D3(BJ) single point in our DFT code, with a search for lower electronic states, 3 runs (170 to 173 atoms): 18 to 19 s each on one H100.", "ωB97M-V single point in our DFT code, with a search for lower electronic states, 3 runs (170 to 173 atoms): 34 to 38 s each on one H100.", "r²SCAN+rVV10 force constants by finite differences in our DFT code, 9 runs (170 to 173 atoms): 884 to 2,083 s each on 16 vCPUs (AMD EPYC, AMD EPYC 9755, Intel Xeon).", "r²SCAN+rVV10 force constants by finite differences in our DFT code, 3 runs (2 to 3 atoms): 22 to 35 s each on 8 vCPUs (AMD EPYC).", "rev-vdW-DF2 single points on 6 structures in our DFT code, with a search for lower electronic states (173 atoms): 346 s on 16 vCPUs (AMD EPYC).", "RPBE single points on 6 structures in our DFT code, with a search for lower electronic states (173 atoms): 365 s on 16 vCPUs (AMD EPYC 9755).", "HSE06-D3(BJ) single points on 6 structures in our DFT code, with a search for lower electronic states (173 atoms): 96 s on one H100.", "ωB97M-V single points on 6 structures in our DFT code, with a search for lower electronic states (173 atoms): 200 s on one H100."]}